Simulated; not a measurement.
{"formula": "Ni2Ti3V(PO4)6", "space_group": "P1", "property": "band gap", "method": {"name": "HSE06, without phonons or spin–orbit coupling", "program": "dft", "known_error": "In our tests on 44 magnetic insulators of 3d metals, HSE06 missed the measured gap, mostly an edge of absorption, by 0.7 eV on average, and was usually too wide."}, "notes": ["HSE06 can hold up moments and open a false gap in a compound that is really a metal, as many with one d electron or a mixed valence are.", "Coordinates of k are in the reciprocal axes of the conventional cell.", "The remaining notes are on the crystal's structure and ground state.", "r²SCAN+U can choose the wrong magnetic order, or give one to a crystal that really has none.", "With a U, an order of the d orbitals can distort a crystal far more than it really does."], "caution": "The crystal's structure or ground state is in some doubt; see the notes after the results.", "values": {"band_gap_eV": 1.52, "gap_type": "direct", "valence_top_at": "zone-boundary point k = (0.5, 0.5, 0.5)", "conduction_bottom_at": "zone-boundary point k = (0.5, 0.5, 0.5)", "least_direct_gap_eV": 1.52, "sizes_of_the_largest_moments_within_atomic_spheres_μB": {"Ni": 1.78, "V": 1.52, "Ti": 0.69}}, "structure": {"cell": {"a": 8.398, "b": 8.412, "c": 8.428, "alpha": 61.17, "beta": 61.32, "gamma": 61.31}, "sites": [["Ni", "1a", 0, 0, 0], ["Ni", "1a", 0.4992, 0.4997, 0.4976], ["Ti", "1a", 0.1419, 0.141, 0.14], ["Ti", "1a", 0.3542, 0.3547, 0.3521], ["Ti", "1a", 0.6451, 0.6446, 0.643], ["V", "1a", 0.858, 0.8611, 0.8586], ["P", "1a", 0.0473, 0.7477, 0.4564], ["P", "1a", 0.2484, 0.5464, 0.9491], ["P", "1a", 0.4579, 0.0466, 0.7463], ["P", "1a", 0.5466, 0.9514, 0.2482], ["P", "1a", 0.7484, 0.4583, 0.0448], ["P", "1a", 0.9506, 0.2487, 0.5443], ["O", "1a", 0.0109, 0.8111, 0.6124], ["O", "1a", 0.053, 0.9043, 0.2591], ["O", "1a", 0.092, 0.7434, 0.9438], ["O", "1a", 0.1125, 0.3218, 0.4905], ["O", "1a", 0.1811, 0.3917, 0.985], ["O", "1a", 0.2457, 0.5867, 0.4348], ["O", "1a", 0.2612, 0.0521, 0.9027], ["O", "1a", 0.3218, 0.491, 0.1109], ["O", "1a", 0.3919, 0.9871, 0.1807], ["O", "1a", 0.4099, 0.5648, 0.7524], ["O", "1a", 0.4391, 0.2443, 0.5852], ["O", "1a", 0.4906, 0.1127, 0.3222], ["O", "1a", 0.5112, 0.8864, 0.6718], ["O", "1a", 0.564, 0.7537, 0.4097], ["O", "1a", 0.5874, 0.438, 0.2423], ["O", "1a", 0.6137, 0.0092, 0.8132], ["O", "1a", 0.6733, 0.5113, 0.885], ["O", "1a", 0.7436, 0.9464, 0.0933], ["O", "1a", 0.7531, 0.4099, 0.5635], ["O", "1a", 0.8122, 0.6156, 0.0086], ["O", "1a", 0.887, 0.6728, 0.5085], ["O", "1a", 0.905, 0.2616, 0.0506], ["O", "1a", 0.9445, 0.0922, 0.7418], ["O", "1a", 0.9863, 0.1824, 0.3898]], "relaxed_in": "r²SCAN+U (U = 2.4 eV on Ni, 1.4 eV on Ti and 1 eV on V)", "starting_structure": "a calculated one from the Materials Project"}, "ground_state": {"method": "r²SCAN+U", "program": "dft", "energy_above_hull_meV_per_atom": 19, "band_gap_eV": 0.7, "magnetic_order": "ferrimagnetic", "kind_of_order_is_decided_in_this_method": false}, "notes_on_the_results": {"notes": ["Both edges belong to the majority spin.", "The remaining notes are on the crystal's structure and ground state.", "The crystal's structure is within 0.1 Å of space group R3.", "The crystal's relaxation began in space group R3 with 36 atoms in the primitive cell, and didn't keep that symmetry.", "The lowest calculated mixture of competing phases rests on the fitted energy of Ni, with which that metal's compounds are usually off by 0.1 eV for each of its atoms, and seldom by over 0.3. Alloys and other metal-rich compounds of Ni are left out in r²SCAN+U, and one of them might lower the mixture.", "The magnetic order is undecided, since the lowest states are too close to rank with confidence."]}, "run_times": {"this_property": ["HSE06 single point with band energies (36 atoms, 3×3×3 k-mesh, bands at 8 k-points, spin-polarised): 18 min on 32 vCPUs (AMD EPYC)."]}}